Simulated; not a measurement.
{"formula": "Rb2NpI6", "space_group": "R-3", "property": "orbital make-up of the electronic states", "method": {"name": "r²SCAN+rVV10, with Löwdin's projections of the states", "program": "our DFT code", "known_error": "In our tests on 61 crystals, our DFT code and VASP agreed within 0.05 eV on a centre and 1 point on a share nine times in ten, but another choice of orbitals often changes a share by 10 to 60% of itself, and typically moves a centre by 0.1 eV, or by 0.3 for an early metal's d and 0.7 for a metal's p."}, "notes": ["Our DFT code projects the states on free atoms' orbitals, made orthogonal by Löwdin's method, and our own script averages over energy, so counts and shares are approximate.", "A shell's centre is the mean energy of the middle 80% of its filled states, over all its element's atoms, and its marks are the means around their 10% and 90% points. Its count includes its share of the bonds, so a formally empty shell has one too.", "Energies are from the valence-band top, and states are counted down to −12 eV, or −17 for Rb 4p, Np 6d and I 5p. A shell may have gaps between its marks, so its centre is a mean and needn't be a level. Weight in a distant band can pull a mark far out, and the centre too.", "In reality the 5f states of Np are much changed by spin–orbit coupling and by correlation, which are left out, so their figures are only a rough guide.", "The shares of the highest filled and the lowest empty state are means over any states that are degenerate with them. Those within 0.3 eV can differ, since a flatter band nearby can outweigh that state.", "The rest of the states lies in shells that aren't named, such as most elements' outer s, or in no orbital, as between the atoms. Most metals' empty p shells aren't projected on, so their neighbours' counts and shares take in part of that weight.", "The d shell of Np is wide enough to take in part of the neighbours' states, so its weight in the filled states can be too high.", "These states are calculated without spin–orbit coupling, which would split I 5p and Rb 4p.", "The remaining notes are on the crystal's structure and ground state.", "A partly filled 5f shell has several states in r²SCAN, and a calculation can end in one that is up to 0.1 eV per atom above the lowest, with another gap and another ranking of the magnetic orders.", "The ground state's moments on neptunium are the spins alone, without the orbital moments that spin–orbit coupling brings. The real moments on neptunium, and their order, may be quite different, or they may vanish.", "r²SCAN puts the filled 5f levels of neptunium too high and the empty ones too low, so the real gap may be much wider than r²SCAN's, as it was by 1.5 to 2 eV in our tests of three dioxides.", "With spin–orbit coupling a gap in r²SCAN+rVV10 is usually too narrow, so it needn't be nearer the real one than the gap without.", "r²SCAN+rVV10 can choose the wrong magnetic order, or give one to a crystal that really has none."], "caution": "The crystal's structure or ground state is in some doubt; see the notes after the results.", "values": {"filled_shells": {"Rb 4p": {"electrons_per_atom": 6.0, "centre_eV": -10.09, "lower_mark_eV": -10.1, "upper_mark_eV": -10.1}, "Np 6d": {"electrons_per_atom": 2.4, "centre_eV": null, "lower_mark_eV": null, "upper_mark_eV": -1.2}, "Np 5f": {"electrons_per_atom": 4.0, "centre_eV": -0.6, "lower_mark_eV": -1.3, "upper_mark_eV": -0.1}, "I 5p": {"electrons_per_atom": 5.3, "centre_eV": -1.25, "lower_mark_eV": -2.3, "upper_mark_eV": -0.3}}, "shares_within_0.3_eV_of_the_valence_band_top_percent": {"I 5p": 71, "Np 5f": 28, "the rest": 1}, "shares_within_0.3_eV_of_the_conduction_band_bottom_percent": {"Np 5f": 79, "I 5p": 19, "the rest": 2}, "shares_of_the_highest_filled_state_percent": {"I 5p": 58, "Np 5f": 42, "the rest": 1}, "shares_of_the_lowest_empty_state_percent": {"Np 5f": 84, "I 5p": 14, "the rest": 2}}, "structure": {"cell": {"a": 8.354, "c": 19.817}, "sites": [["Rb", "6c", 0, 0, 0.2553], ["Np", "3a", 0, 0, 0], ["I", "18f", 0.1087, 0.3336, 0.0855]], "relaxed_in": "r²SCAN+rVV10", "starting_structure": "a calculated one, made by putting other elements into a structure from the Materials Project or the Crystallography Open Database and relaxing it with the learned potential PET-OMat"}, "ground_state": {"method": "r²SCAN+rVV10", "program": "our DFT code", "energy_above_hull_meV_per_atom": 9, "magnetic_order": "antiferromagnetic"}, "notes_on_the_results": {"notes": ["Part of Np 6d lies far down, among the s bands, which pull its lower mark down to −11.4 eV, and can pull its centre too, which comes out at −3.00 eV, so neither is given as a value.", "The highest energy at which Rb 4p holds most of the states is −10.00 eV, and the next band begins 6.85 eV above that.", "The remaining notes are on the crystal's structure and ground state.", "The crystal's relaxation moved far from the starting structure.", "The crystal's strongest bonds, judged by their lengths, formed layers before its relaxation, and now form a three-dimensional network.", "The crystal lies 9 meV per atom above another structure of this formula, one from Alexandria in space group P2_1/c.", "The ground state's band edges weren't searched for again with spin–orbit coupling, so its gap with that may be too wide."]}, "run_times": {"this_property": ["Our DFT code, r²SCAN+rVV10 single point with density of states (18 atoms, 3×3×3 k-mesh, 245-point k-mesh for the density of states, spin-polarised): 10 min on 16 vCPUs (Intel Xeon)."]}}